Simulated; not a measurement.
{"formula": "C3H9N3O3", "space_group": "P-1", "property": "relaxed structure and formation energy", "method": {"name": "r²SCAN+rVV10", "program": "dft", "known_error": "On molecular and organic crystals with hydrogen in our tests, none with a Hubbard U, it put 14 formation energies 0.1 eV per atom below their measured enthalpies, and made volumes 5% too small, on average. Its competing phases and elements may have used any of our builds. Put on one zero, their energies agreed within 0.13 meV per atom in nine of ten, but about one magnetic run in fifty ended in another state."}, "notes": ["The hull is built from a list of measured and predicted phases of these elements, in the same method. Most of those were relaxed by a learned potential and then loosely by DFT, which in a few left the potential's cell as it was.", "The formation energy leaves out zero-point energy, which matters with so much hydrogen, and in our tests those of compounds rich in N–H bonds lay 0.06 to 0.19 eV per atom below their measured enthalpies.", "The cohesive energy is relative to free atoms, and not to free molecules.", "An organic compound can lie far above the hull and still keep, since its bonds change only over high barriers.", "The groups are judged by their atoms' distances, and leave out bonds to metals.", "A label such as C1 counts that element's sites, in the structure's order.", "The formation energy is relative to graphite, H₂ molecules, O₂ molecules and N₂ molecules.", "In a crystal of molecules, the gap in r²SCAN+rVV10 was typically 35 to 45% narrower than by G₀W₀ in our tests."], "structure": {"cell": {"a": 6.54, "b": 6.637, "c": 7.943, "alpha": 72.24, "beta": 86.01, "gamma": 82.38}, "sites": [["C", "2i", 0.0382, 0.1616, 0.1956], ["C", "2i", 0.1861, 0.3034, 0.2187], ["C", "2i", 0.2, 0.283, 0.415], ["H", "2i", 0.0062, 0.8627, 0.1901], ["H", "2i", 0.0496, 0.3269, 0.4706], ["H", "2i", 0.1335, 0.4674, 0.1449], ["H", "2i", 0.2065, 0.6146, 0.8194], ["H", "2i", 0.2611, 0.919, 0.2011], ["H", "2i", 0.2649, 0.8649, 0.8251], ["H", "2i", 0.2569, 0.1206, 0.4907], ["H", "2i", 0.3372, 0.2609, 0.1642], ["H", "2i", 0.3067, 0.3894, 0.4294], ["O", "2i", 0.192, 0.3189, 0.8172], ["O", "2i", 0.4428, 0.0728, 0.8026], ["O", "2i", 0.4905, 0.6284, 0.1688], ["N", "2i", 0.1063, 0.9654, 0.1972], ["N", "2i", 0.1595, 0.7675, 0.818], ["N", "2i", 0.3825, 0.255, 0.8172]], "relaxed_in": "r²SCAN+rVV10", "before_relaxation": {"source": "a measured one from the Crystallography Open Database", "space_group": "P-1", "cell": {"a": 6.563, "b": 6.692, "c": 8.227, "alpha": 72.83, "beta": 87.47, "gamma": 82.37}, "sites": [["C", "2i", 0.0369, 0.166, 0.1998], ["C", "2i", 0.1884, 0.3038, 0.2243], ["C", "2i", 0.2249, 0.2669, 0.412], ["H", "2i", 0.012, 0.89, 0.1947], ["H", "2i", 0.0947, 0.2991, 0.4676], ["H", "2i", 0.1351, 0.4536, 0.1712], ["H", "2i", 0.195, 0.63, 0.817], ["H", "2i", 0.23, 0.93, 0.2067], ["H", "2i", 0.249, 0.842, 0.8234], ["H", "2i", 0.2801, 0.1192, 0.4639], ["H", "2i", 0.32, 0.2724, 0.1678], ["H", "2i", 0.3234, 0.3585, 0.4259], ["O", "2i", 0.1939, 0.3082, 0.8241], ["O", "2i", 0.4417, 0.0666, 0.8027], ["O", "2i", 0.4889, 0.638, 0.1716], ["N", "2i", 0.1014, 0.972, 0.2017], ["N", "2i", 0.1584, 0.7598, 0.8169], ["N", "2i", 0.3831, 0.246, 0.8183]]}}, "values": {"formation_energy_eV_per_atom": -0.352, "energy_above_hull_meV_per_atom": 317, "cohesive_energy_eV_per_atom": 4.08, "band_gap_eV": 4.13, "gap_is_direct": false, "least_direct_gap_eV": 4.19, "density_g_per_cm3": 1.38, "volume_Å3_per_atom": 9.03, "magnetic_order": "none", "covalent_groups_of_non_metals_per_formula_unit": {"C3H9N2": 1, "NO3": 1}, "dimensions_of_bonding": 0, "is_polar": false, "nearest_neighbours_Å": {"H–N": 1.02, "C–H": 1.09, "O–N": 1.24, "C–N": 1.32}, "neighbours": {"C1": "2 N at 1.32 Å (121° apart) and 1 C at 1.49 Å", "C2": "2 H at 1.09 Å (108° apart) and 2 C at 1.49 and 1.53 Å (C–C–C 110°)", "C3": "3 H at 1.09 Å and 1 C at 1.53 Å", "H1, H4, H5 and H6": "1 N at 1.02 Å, facing 1 O at 1.88 to 1.98 Å (N–H···O 160 to 177°)", "H2, H3, H7, H8 and H9": "1 C at 1.09 Å", "O1, O2 and O3": "1 N at 1.24 to 1.26 Å", "N1 and N2": "2 H at 1.02 Å (120° apart) and 1 C at 1.32 Å", "N3": "3 O (1 at 1.24 and 2 at 1.26 Å)"}, "lowest_mixture_of_other_formulas": [{"formula": "NH4CH2O2N", "space_group": "Ibam", "share_of_atoms": 0.917, "formation_energy_eV_per_atom": -0.731, "structure_is_from": "the Materials Project"}, {"formula": "C", "share_of_atoms": 0.083}], "energy_above_that_mixture_meV_per_atom": 317}, "measured": ["Measured at 120 K: a = 6.563 Å, b = 6.692 Å, c = 8.227 Å, α = 72.83°, β = 87.47° and γ = 82.37° (Kopylovich et al., Journal of the Chemical Society, Perkin Transactions 1, 2001; COD 7216868). The relaxed volume is 4.9% smaller. In the measured cell, the relaxed fractional coordinates put every atom but H within 0.19 Å of its measured place, and every H within 0.34 Å. A measured place of H is often rough, above all where it was found with X-rays, which hardly see H and put it too near the atom that it is bonded to.", "Measured: volume 9.51 Å³/atom (120 K, diffraction)."], "notes_on_the_results": {"notes": ["DFT reaches this structure both by itself and after a learned potential has taken the relaxation's first steps. No distortion of lower symmetry was looked for, except any that an order of spins or orbitals brings, so the crystal may be unstable against one.", "The strongest bonds, judged by their lengths, form separate C₃H₉N₂ and NO₃ groups, and the shortest contact between those is H–O at 1.88 Å. Between atoms other than H it is O–N at 2.89 Å.", "Another structure of this formula, a measured one (COD 2001741) in space group P2_1/c, made of separate C₂H₆O₂N₂ molecules, lies 61 meV per atom below the crystal. That structure has a formation energy of −0.413 eV per atom and 8.3 Å³ per atom, and is listed with 48 atoms in its primitive cell. On its own mesh of k-points, that structure's gap is 5.3 eV in r²SCAN+rVV10.", "The relaxed crystal is itself among the listed phases, and the Materials Project or the COD lists a sample in its space group.", "No moments survive from a start with parallel spins.", "The band gap is indirect, from the zone-boundary point k = (0.5, 0.5, 0) to a point near k = (0.2, 0.14, −0.04). The least direct gap lies at a point near k = (0.3, 0.22, −0.01). Here k is in the reciprocal axes of the conventional cell."]}, "run_times": {"relaxation_and_ground_state": ["The learned potential PET-MAD, first guess at the structure, which DFT may not use (36 atoms): 32 s on 4 vCPUs (AMD EPYC).", "r²SCAN+rVV10 single point, 2 runs (36 atoms, 36 k-points, spin-polarised): 12 to 13 s each on 16 vCPUs (Intel Xeon).", "r²SCAN+rVV10 relaxation, 4 runs (36 atoms): from 18 s (3×3×3 k-mesh, 4 steps) to 48 s (36 k-points, 20 steps) on 16 vCPUs (Intel Xeon), summing to 1.7 min.", "r²SCAN+rVV10 single point with band energies, 3 runs (36 atoms, 36 k-points): from 9 s (bands at 30 k-points) to 15 s (bands at 146 k-points) on 16 vCPUs (Intel Xeon), summing to 36 s.", "Together these used 46 vCPU-minutes."]}}